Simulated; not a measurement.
{"formula": "NiRh2Ir", "space_group": "C2/m", "property": "relaxed structure and formation energy", "method": {"name": "r²SCAN", "program": "dft", "known_error": "On magnetic metals in our tests, it missed measured formation enthalpies by 0.08 eV per atom and volumes by 2% on average. Its competing phases and elements may have used any of our builds. Put on one zero, their energies agreed within 0.13 meV per atom in nine of ten, but about one magnetic run in fifty ended in another state."}, "notes": ["A learned potential took the relaxation's first steps, and DFT finished it. No distortion of lower symmetry was looked for, except any that an order of spins or orbitals brings, so the crystal may be unstable against one.", "The values with spin–orbit coupling rest on a further run, with no atom moved and the spins started along c. All the others leave it out.", "The hull is built from a list of measured and predicted phases of these elements, in the same method. Most of those were relaxed by a learned potential and then loosely by DFT, which in a few left the potential's cell as it was.", "In our tests the cohesive energies of 22 transition metals missed by 0.4 eV per atom on average, and a compound carries its elements' errors in proportion.", "The states at the Fermi level are averaged over about 0.1 eV.", "The formation energy is relative to ferromagnetic fcc Ni, fcc Rh and fcc Ir.", "Our list of phases has no other structure of this formula, so none was compared.", "r²SCAN can give a metal moments that are too large, or that the real one lacks, and can choose the wrong order."], "structure": {"cell": {"a": 8.788, "b": 2.682, "c": 4.537, "beta": 100.33}, "sites": [["Ni", "2a", 0, 0, 0], ["Rh", "4i", 0.2504, 0, 0.7522], ["Ir", "2d", 0, 0.5, 0.5]], "relaxed_in": "r²SCAN", "before_relaxation": {"source": "a calculated one from the Alexandria database", "space_group": "C2/m", "cell": {"a": 8.877, "b": 2.709, "c": 4.588, "beta": 100.47}, "sites": [["Ni", "2a", 0, 0, 0], ["Rh", "4i", 0.2507, 0, 0.7524], ["Ir", "2d", 0, 0.5, 0.5]]}}, "values": {"formation_energy_eV_per_atom": 0.011, "energy_above_hull_meV_per_atom": 30, "cohesive_energy_eV_per_atom": 5.65, "band_gap_eV": 0.0, "states_at_fermi_level_per_eV_per_atom": 0.94, "unenhanced_sommerfeld_coefficient_mJ_per_K2_per_mol_of_atoms": 2.21, "density_g_per_cm3": 14.42, "volume_Å3_per_atom": 13.15, "magnetic_order": "antiferromagnetic", "kind_of_order_is_decided_in_this_method": true, "net_moment_μB_per_formula_unit": 0.0, "formation_energy_with_spin_orbit_eV_per_atom": 0.004, "band_gap_with_spin_orbit_eV": 0.0, "states_at_fermi_level_with_spin_orbit_per_eV_per_atom": 1.0, "dimensions_of_bonding": 3, "is_polar": false, "nearest_neighbours_Å": {"Rh–Rh": 2.62, "Ni–Ir": 2.63}, "neighbours": {"Ni": "4 Ir at 2.63 Å, 6 Rh at 2.64 Å and 2 Ni at 2.68 Å [cuboctahedron]", "Rh": "6 Rh (2 at 2.62, 2 at 2.65 and 2 at 2.68 Å), 3 Ni at 2.64 Å and 3 Ir at 2.65 Å [cuboctahedron]", "Ir": "4 Ni at 2.63 Å, 6 Rh at 2.65 Å and 2 Ir at 2.68 Å [cuboctahedron]"}, "lowest_mixture_of_other_formulas": [{"formula": "Rh2Ir", "space_group": "Immm", "share_of_atoms": 0.75, "formation_energy_eV_per_atom": -0.025, "structure_is_from": "Alexandria"}, {"formula": "Ni", "share_of_atoms": 0.25}], "energy_above_that_mixture_meV_per_atom": 30}, "run_times": {"relaxation_and_ground_state": ["The learned potential PET-OMat, first guess at the structure, which DFT may not use (4 atoms): 12 s on 4 vCPUs (AMD EPYC).", "r²SCAN single point, 7 runs (4 atoms): from 12 s (160 k-points, spin-polarised) to 28 s (1,024 k-points, spin-polarised, light settings) on 4 vCPUs (Intel Xeon), summing to 2.6 min.", "r²SCAN single point, 7 runs (spin-polarised): from 10 s (8 atoms, 480 k-points, light settings) to 99 s (8 atoms, 2,250 k-points) on 16 vCPUs (Intel Xeon), summing to 4.5 min.", "r²SCAN relaxation, 4 runs (spin-polarised): from 19 s (4 atoms, 768 k-points, 5 steps) to 81 s (4 atoms, 4,500 k-points, 5 steps) on 16 vCPUs (Intel Xeon), summing to 3.6 min.", "r²SCAN single point, 2 runs (spin-polarised, light settings): 45 s (8 atoms, 480 k-points) and 4.2 min (16 atoms, 256 k-points) on 16 vCPUs (Intel Xeon).", "r²SCAN single point with band energies, 2 runs (8 atoms, 2,250 k-points, bands at 542 k-points, spin-polarised): 2.3 to 6.7 min each on 16 vCPUs (Intel Xeon).", "r²SCAN single point with density of states (8 atoms, 192 k-points, 1,536-point k-mesh for the density of states, spin-polarised): 20 s on 16 vCPUs (Intel Xeon).", "r²SCAN+SOC single point with density of states (8 atoms, 192 k-points, 1,536-point k-mesh for the density of states): 1.8 min on 16 vCPUs (Intel Xeon).", "Together these used 6.6 vCPU-hours."]}}